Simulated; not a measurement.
{"formula": "FePS", "space_group": "P2_1/c", "property": "point defect", "of": {"defect": "Br on S's site"}, "method": {"name": "r²SCAN supercell at one k-point, searched from several starting structures in PBEsol, corrected for its size, and set against HSE06's band edges", "program": "VASP 6.6.1, with our DFT code for the band edges and the permittivity, and pydefect 0.10.1 for the correction", "known_error": "Twenty donors' levels were 0.15 eV from measured ones on average, but the seven deeper than 0.1 eV were 0.4 off and the worst 1.4; formation energies were 0.5 eV off for Schottky and Frenkel pairs, nearly all in halides, and a like calculation of neutral oxygen vacancies was 0.8 eV off."}, "notes": ["Charges from +1 to −1 were calculated, in a supercell of 72 atoms whose images lie 10.5 Å apart. There, at one mean-value k-point, away from Γ, VASP relaxed ten defect structures with PBEsol, and then, with r²SCAN, the best at each charge that the defect held. A relaxation stops, often at its first step in the second functional, once it is predicted to gain under 4 meV more in the first or 8 meV in the second, and that gain is counted. One that runs out of steps may have up to 50 meV left. The size correction (after Kumagai and Oba) uses a static permittivity of 27 to 31 by axis.", "Br₂ is taken as no richer than at 1000 K and 1 bar, and all else is at 0 K.", "Only the nearest neighbours are listed, so longer bonds may be left out. HSE06 may make the gap of a non-magnetic compound of Fe far too wide, as it does pyrite's by over 1 eV, so levels may lie nearer one edge or both than is given. The edges' error also passes into the formation energies of charged states, and of those with a shallow or localised carrier."], "caution": "The crystal's structure or ground state is in some doubt; see the notes after the results.", "structure": {"cell": {"a": 5.5, "b": 5.489, "c": 5.544, "beta": 111.11}, "sites": [["Fe", "4e", 0.2235, 0.0008, 0.2075], ["P", "4e", 0.3524, 0.6264, 0.1266], ["S", "4e", 0.1596, 0.1255, 0.8162]], "relaxed_in": "r²SCAN", "starting_structure": "a calculated one from the Materials Project"}, "values": {"host_band_gap_eV": 1.2, "stable_charges": [1, 0], "transition_levels": [{"charges": "+1/0", "above_valence_band_eV": 0.78, "below_conduction_band_eV": 0.42}], "formation_energy_with_fermi_level_at_valence_band_top_eV": {"+1": 2.03, "0": 2.8, "-1": 4.11}, "formation_energy_with_fermi_level_in_mid_gap_eV": 2.62, "growth_for_these_energies": {"favours_the_defect": "most", "chemical_potentials_from_elements_at_0_K_eV": {"Br": -1.08, "S": -0.38}, "in_equilibrium_with": ["the phases into which the crystal would decompose, in its place", "Br₂ gas at 1000 K and 1 bar", "solid FeS₂ from the Materials Project", "solid Fe₄S₅ from Alexandria"]}, "unpaired_electrons": {"+1": 0, "0": 1}, "capture_of_a_carrier": {"charge_before": 0, "captures": "hole", "zero_phonon_line_eV": 0.78, "relaxation_energy_eV": 0.17, "mean_phonon_energy_meV": 40, "huang_rhys_factor": 4.3, "classical_barrier_to_nonradiative_capture_eV": 0.53, "emission_peak_if_radiative_eV": 0.6, "emission_width_at_300_K_eV": 0.24}}, "ground_state": {"method": "r²SCAN", "program": "our DFT code", "energy_above_hull_meV_per_atom": 37, "magnetic_order": "none"}, "notes_on_the_results": {"notes": ["Aligned by the mean electrostatic potential, HSE06's valence-band top lies 0.45 eV below r²SCAN's, and its conduction-band bottom 0.09 eV above r²SCAN's, whose gap is 0.65 eV with the supercell's settings. Unless it is said below, a deep level stays put while those edges move, so its depth changes by that edge's shift.", "No negative state was found to be stable in the gap (though the crossing (0/−1) lies only 0.12 eV inside the conduction band).", "At a charge of +1, it has 3 Fe at 2.26 Å and 1 P at 2.43 Å, where S had 3 Fe at 2.19 Å and 1 P at 2.22 Å. At a charge of 0, with one unpaired electron and 65% of the atoms' spin on two Fe, it has 3 Fe at 2.30 Å and 1 P at 2.42 Å, where S had 3 Fe at 2.19 Å and 1 P at 2.22 Å.", "These energies put the crystal 15 meV per atom above its competing phases of other formulas, which is within the functional's error, so it is taken as level with them, which narrows the chemical potentials' range or fixes them.", "At a charge of 0 the defect can capture a hole from the valence-band top, which frees 0.78 eV. The atoms then move, by 1.1 amu^½ Å in mass-weighted distance, and give 0.17 eV to phonons, so the emission peaks at 0.60 eV. Of that relaxation, 0.02 eV is the correction for the cell's size, mostly for the ions' polarisation beyond it. The motion and its forces are only those within the cell. By the forces that set off that motion, the phonons' mean energy is 40 meV, and so the Huang–Rhys factor is 4.3. That makes the band 0.20 eV wide at half its height in the cold, and 0.24 eV at 300 K. The two states' parabolas cross 0.53 eV up, which is the classical barrier to capture without light. Any error in HSE06's gap passes into these energies. Stiff modes rule the phonons' mean energy, so the Huang–Rhys factor is a lower bound. In our tests in GaN, this method's emission peaks were 0.15 to 0.9 eV too low.", "The remaining notes are on the crystal's structure and ground state.", "The crystal lies 37 meV per atom above another structure of this formula, one from our own calculations in space group P2_1/c too but with its atoms arranged differently.", "At its size, the gap in r²SCAN is typically 20 to 40% too narrow, by our tests, and can be under half the real one."]}, "run_times": {"this_property": ["Our DFT code, r²SCAN single point (12 atoms, 72 k-points): 7 s on 4 vCPUs (AMD EPYC).", "Our DFT code, HSE06 single point with band energies (12 atoms, 96 k-points, bands at 4 k-points): 2.2 min on 16 vCPUs (AMD EPYC).", "Our DFT code, r²SCAN single point with band energies (12 atoms, 144 k-points, bands at 4 k-points): 12 s on 4 vCPUs (AMD EPYC).", "Our DFT code, r²SCAN DFPT Γ-point phonons, permittivity and Born charges with their ground state (12 atoms, 150 k-points, further k-points of its own for the field's response): 37 s on 16 vCPUs (AMD EPYC).", "pydefect, finite-size charge corrections, 12 runs: 2 to 3 s each on 4 vCPUs (AMD EPYC), summing to 26 s.", "Its runs, timed or not, include those on the perfect crystal, and any on an element, but not those behind its hull of competing phases."]}}